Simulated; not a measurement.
{"formula": "Ag2GeP2", "space_group": "I-42d", "property": "relaxed structure and formation energy", "method": {"name": "r²SCAN", "program": "dft", "known_error": "On compounds other than oxides and halides in our tests, it missed measured formation enthalpies by 0.06 eV per atom and volumes by 1.6% on average. Its competing phases and elements may have used any of our builds. Put on one zero, their energies agreed within 0.13 meV per atom in nine of ten, but about one magnetic run in fifty ended in another state."}, "notes": ["A learned potential took the relaxation's first steps, and DFT finished it. No distortion of lower symmetry was looked for, except any that an order of spins or orbitals brings, so the crystal may be unstable against one.", "The hull is built from a list of measured and predicted phases of these elements, in the same method. Most of those were relaxed by a learned potential and then loosely by DFT, which in a few left the potential's cell as it was.", "In our tests the cohesive energies of 22 transition metals missed by 0.4 eV per atom on average, and a compound carries its elements' errors in proportion.", "The formation energy is relative to fcc Ag, diamond Ge and black P (measured enthalpies usually start from red P or else from white P, which lies higher).", "Our list of phases has no other structure of this formula, so none was compared."], "caution": "Some of these results are doubtful; see the notes after them.", "values": {"formation_energy_eV_per_atom": -0.008, "energy_above_hull_meV_per_atom": 36, "cohesive_energy_eV_per_atom": 3.29, "band_gap_eV": 0.0, "states_at_fermi_level_per_eV_per_atom": 0.005, "unenhanced_sommerfeld_coefficient_mJ_per_K2_per_mol_of_atoms": 0.013, "density_g_per_cm3": 6.05, "volume_Å3_per_atom": 19.23, "magnetic_order": "none", "dimensions_of_bonding": 3, "is_polar": false, "nearest_neighbours_Å": {"Ge–P": 2.33, "Ag–P": 2.51}, "neighbours": {"Ag": "3 P (1 at 2.51 and 2 at 2.55 Å) and 4 Ag at 3.24 Å [AgP₃ trigonal plane]", "Ge": "4 P at 2.33 Å [GeP₄ tetrahedron, angles 102 to 125°]", "P": "2 Ge at 2.33 Å and 3 Ag (1 at 2.51 and 2 at 2.55 Å)"}, "shortest_distances_of_other_pairs_Å": {"Ag–Ge": 3.57, "Ge–Ge": 3.98}, "lowest_mixture_of_other_formulas": [{"formula": "Ag3Ge5P6", "space_group": "I-43m", "share_of_atoms": 0.483, "formation_energy_eV_per_atom": -0.053, "structure_is_from": "the Materials Project"}, {"formula": "Ag3GeP7", "space_group": "P2_1/m", "share_of_atoms": 0.303, "formation_energy_eV_per_atom": -0.059, "structure_is_by_analogy": true}, {"formula": "Ag", "share_of_atoms": 0.214}], "energy_above_that_mixture_meV_per_atom": 36}, "structure": {"cell": {"a": 6.686, "c": 8.605}, "sites": [["Ag", "8d", 0.4436, 0.25, 0.125], ["Ge", "4a", 0, 0, 0], ["P", "8d", 0.819, 0.25, 0.125]], "relaxed_in": "r²SCAN", "before_relaxation": {"source": "a guess, made by putting other elements into another crystal's structure, and relaxing or resizing it with learned potentials", "space_group": "I-42d", "cell": {"a": 6.683, "c": 8.649}, "sites": [["Ag", "8d", 0.444, 0.25, 0.125], ["Ge", "4a", 0, 0, 0], ["P", "8d", 0.819, 0.25, 0.125]]}}, "notes_on_the_results": {"notes": ["The states at the Fermi level are averaged over about 0.1 eV. The mesh of k-points doesn't resolve so few, so they and the Sommerfeld coefficient are only rough.", "Through its 3 P, Ag shares corners with 6 Ag (Ag–P–Ag 80 to 159°) and 6 Ge. Through its 4 P, Ge shares corners with 12 Ag and 4 Ge (Ge–P–Ge 117°).", "The relaxed crystal is itself among the listed phases, one built by analogy with a form of Ag₂SiP₂.", "No lower state came from starting with parallel spins.", "It has no gap, as the valence and conduction bands overlap, by at least 0.03 eV.", "Its bands, in r²SCAN, touch or overlap only slightly, and that functional can close a real gap."]}, "run_times": {"relaxation_and_ground_state": ["The learned potential PET-MAD, first guess at the structure, which DFT may not use (10 atoms): 14 s on 4 vCPUs (AMD EPYC).", "r²SCAN single point, 5 runs (10 atoms): from 13 s (75 k-points, spin-polarised) to 35 s (192 k-points, spin-polarised, light settings) on 4 vCPUs (AMD EPYC), summing to 1.8 min.", "r²SCAN relaxation (10 atoms, 192 k-points, 4 steps): 20 s on 4 vCPUs (AMD EPYC).", "r²SCAN single point with band energies, 2 runs (10 atoms, 6×6×6 k-mesh): 21 s (bands at 351 k-points) and 22 s (bands at 114 k-points) on 16 vCPUs (AMD EPYC).", "r²SCAN single point with band energies, 3 runs (10 atoms, 6×6×6 k-mesh): from 15 s (bands at 9 k-points) to 21 s (bands at 20 k-points) on 4 vCPUs (AMD EPYC), summing to 55 s.", "Together these used 25 vCPU-minutes."]}}